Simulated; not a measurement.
{"formula": "Bi2W2O9", "space_group": "Pbcn", "property": "surface energy and band edges", "of": {"face": "(1 1 0)", "termination": "O, with Bi at 0.10 Å beneath it as cut"}, "method": {"name": "r²SCAN on a slab", "program": "dft"}, "notes": ["The slab is bare and stoichiometric. A learned potential (PET-OMat) chose its cut and starting positions, from which r²SCAN relaxed it.", "The values leave out spin–orbit coupling."], "caution": "Some of these results are doubtful; see the notes after them.", "values": {"surface_energy_J_per_m2": null, "ionisation_energy_eV": null, "electron_affinity_eV": null}, "structure": {"cell": {"a": 23.836, "b": 5.436, "c": 5.458}, "sites": [["Bi", "8d", 0.1963, 0.2282, 0.1342], ["W", "8d", 0.0764, 0.2543, 0.6666], ["O", "4c", 0, 0.6911, 0.25], ["O", "8d", 0.0655, 0.0424, 0.4254], ["O", "8d", 0.0879, 0.4694, 0.9937], ["O", "8d", 0.1515, 0.1809, 0.7268], ["O", "8d", 0.2498, 0.012, 0.4141]], "relaxed_in": "r²SCAN", "starting_structure": "a measured one from the Crystallography Open Database", "slab": {"atoms": 156, "thickness_A": 15.9, "surface_cell": {"a": 5.46, "b": 24.45, "gamma": 90.0}}}, "ground_state": {"method": "r²SCAN", "program": "dft", "energy_above_hull_meV_per_atom": 0, "magnetic_order": "none"}, "notes_on_the_results": {"notes": ["More than 3.5 Å below the face, neighbouring atoms move 0.7 Å against each other as the slab relaxes, so it may no longer be a piece of this crystal. So its figures are unreliable, and none is given as a value.", "The cut breaks 6.0 Bi–O (2.26 to 2.52 Å) and 6.0 W–O (1.79 to 2.15 Å) bonds per nm², besides 3.0 Bi–O (3.00 Å) contacts, for the two new faces together.", "The remaining notes are on the crystal's structure and ground state.", "The crystal's relaxation began in space group Pna2_1 with 52 atoms in the primitive cell, and ended within 0.03 Å of the higher symmetry of space group Pbcn.", "Without spin–orbit coupling, a wide gap in r²SCAN of an oxide of Bi is typically within about 10% of the measured edge of absorption."], "on_the_method": {"known_error": "None applies, since it gives no value."}}, "run_times": {"this_property": ["The learned potential PET-OMat, first guess at the structure, which DFT may not use (52 atoms): 21 s on 4 vCPUs (AMD EPYC).", "The learned potential PET-OMat, screening and relaxations of candidate slabs, 4 runs: from 5.6 min (at most 128 atoms, 1 face) to 25 min (at most 200 atoms, 9 faces) on 16 vCPUs, summing to 48 min.", "r²SCAN relaxation in a fixed cell, 8 runs (cell with vacuum): from 86 s (104 atoms, 3 k-points, 12 steps) to 8.4 min (156 atoms, 3 k-points, 13 steps) on 16 vCPUs, summing to 25 min.", "r²SCAN single point, 11 runs: from 17 s (52 atoms, 9 k-points, cell with vacuum) to 94 s (156 atoms, 4 k-points, cell with vacuum) on 16 vCPUs (AMD EPYC), summing to 11 min.", "r²SCAN single point, 2 runs (52 atoms, 20 k-points): 48 to 49 s each on 4 vCPUs (AMD EPYC).", "r²SCAN single point with band energies, 4 runs: from 17 s (52 atoms, 18 k-points, bands at 1 k-point) to 4.4 min (104 atoms, 16 k-points, bands at 38 k-points, cell with vacuum) on 16 vCPUs (AMD EPYC), summing to 13 min.", "HSE06 single point with band energies (52 atoms, 18 k-points, bands at 4 k-points): 2.1 min on 32 vCPUs (AMD EPYC).", "HSE06 single point, 2 runs (cell with vacuum): 94 s (52 atoms, 9 k-points) and 5.0 min (104 atoms, 3 k-points) on 16 vCPUs (AMD EPYC).", "Together these used 29 vCPU-hours.", "These runs were for 5 cuts of its faces together."]}}